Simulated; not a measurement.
{"formula": "Ba3BeZr6Cl18", "space_group": "R-3c", "property": "effective masses", "method": {"name": "r²SCAN+rVV10 without spin–orbit coupling or phonons, as the bare bands' conductivity masses, averaged over each edge's carriers at 300 K", "program": "The DFT code and BoltzTraP2 26.3.1"}, "notes": ["A carrier's mass is the harmonic mean over directions.", "The distance to the next band is the least at one k-point, among the states within 0.1 eV of the edge.", "A density-of-states mass gives the effective density of states at 300 K, and can lie under the conductivity mass where a band isn't parabolic.", "Coordinates of k are in the reciprocal axes of the conventional cell.", "The remaining notes are on the crystal's structure and ground state.", "The gap of a halide in r²SCAN+rVV10 is typically 25 to 35% too narrow, by our tests."], "caution": "Some of these results are doubtful; see the notes after them.", "values": {"electron_mass_mₑ": 5.3, "electron_masses_by_direction_mₑ": {"in the ab plane": 14, "along c": 2.4}, "electron_density_of_states_mass_mₑ": 5.5, "effective_density_of_conduction_states_at_300_K_per_cm3": 3.2e+20, "conduction_bottom_at": "Γ", "distance_to_the_next_conduction_band_eV": 0.0, "hole_mass_mₑ": 18, "hole_masses_by_direction_mₑ": {"in the ab plane": 22, "along c": 13}, "hole_density_of_states_mass_mₑ": 15, "effective_density_of_valence_states_at_300_K_per_cm3": 1.4e+21, "valence_top_at": "zone-boundary point k = (0, 0.5, 1)", "distance_to_the_next_valence_band_eV": 0.0}, "structure": {"cell": {"a": 9.693, "c": 52.185}, "sites": [["Ba", "6a", 0, 0, 0.25], ["Ba", "12c", 0, 0, 0.1113], ["Be", "6b", 0, 0, 0], ["Zr", "36f", 0.0164, 0.2053, 0.4746], ["Cl", "36f", 0.0173, 0.2174, 0.5578], ["Cl", "36f", 0.0256, 0.4456, 0.4473], ["Cl", "36f", 0.0979, 0.528, 0.8323]], "relaxed_in": "r²SCAN+rVV10", "starting_structure": "a calculated one from the Materials Project"}, "ground_state": {"method": "r²SCAN+rVV10", "program": "dft", "energy_above_hull_meV_per_atom": 5, "magnetic_order": "none"}, "notes_on_the_results": {"notes": ["A check of the slopes at some points suggests that the interpolation makes the holes about 8% too light."], "on_the_method": {"known_error": "We have no test on bands as narrow as its electrons' and holes', whose masses depend strongly on the functional, and whose real carriers often hop as small polarons."}}, "run_times": {"this_property": ["r²SCAN+rVV10 single point with band energies, 7 runs (56 atoms, 16 k-points): from 18 s (bands at 2 k-points) to 6.5 min (bands at 320 k-points) on 16 vCPUs, summing to 16 min.", "BoltzTraP2, band interpolation and Boltzmann transport (56 atoms, 8 bands, 111 irreducible k-points): 3 s on 4 vCPUs (AMD EPYC).", "Together these used 4.2 vCPU-hours."]}}